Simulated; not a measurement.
{"material": "β-Al₁.₅In₀.₅O₃/β-Al₀.₅In₀.₂₅Ga₁.₂₅O₃ on β-Al₁.₅In₀.₅O₃(−201)", "family": "junctions of β-Ga₂O₃'s alloys", "design": {"substrate": "beta-Al1.5In0.5O3", "face": "-201", "first": "beta-Al1.5In0.5O3", "second": "beta-Al0.5In0.25Ga1.25O3"}, "junction": "β-Al₁.₅In₀.₅O₃/β-Al₀.₅In₀.₂₅Ga₁.₂₅O₃ on β-Al₁.₅In₀.₅O₃(−201)", "structure": "β-gallia", "substrate": "β-Al₁.₅In₀.₅O₃", "face": "(−201)", "method": {"program": "dft", "version": "0.2.0 for most permittivities and relaxations of superlattices", "settings": "PAW at 520 eV. Each layer is relaxed in r²SCAN as a strained bulk crystal. Its band edges are those of a dielectric-dependent hybrid, which is PBE0 with its share of exact exchange set once to the inverse of the layer's electronic permittivity in r²SCAN. r²SCAN adds the shifts from a finer k-mesh and from spin–orbit coupling. The potentials at the atoms of an r²SCAN superlattice line up the two layers, whose middles are held while the interfaces relax, and the barriers are the mean of its two interfaces'."}, "check_against_measurements": {"summary": "The barrier for electrons was compared with 10 measured junctions of β-(Al,Ga)₂O₃ on β-Ga₂O₃ (Bhuiyan et al., 2020, 2021 and 2023; Wakabayashi et al., 2018), each a valence offset from photoemission plus measured gaps, with up to 52% Al, which was rounded to eighths. Its mean error was 0.07 eV in a value and 0.12 eV in a change between two junctions, but nine of the ten come from one laboratory and are uncertain by 0.15 to 0.2 eV, and four are on (100), which isn't offered here since its calculated value depends by up to 0.2 eV on where the alloy's cell is cut. The barrier for holes, on which the type of alignment rests, failed its check, and the face's effect, alloys with In or more Al, other substrates and the gaps are unchecked.", "properties": {"barrier for electrons": {"bar": "met", "least_change_taken_as_resolved": "0.2 eV"}}, "failed": {"barrier for holes": "an error in a change of 0.133 eV, against a bar of 0.06 and 0.125 for predicting no change"}}, "warnings": "An alloy is one small ordered cell, the interfaces are undoped, and the atoms don't vibrate. Whether a layer could be grown, or would relax its strain, separate or take another structure, is untested.", "definitions": "The barrier for electrons is the second layer's conduction edge less the first's, and that for holes is the first's valence edge less the second's. Of the four methods, the last is the result, and the only one that the check against measurements speaks of. The substrate only sets the lattice in the plane. Strain is positive under tension, against a lattice that in an alloy is interpolated linearly between calculated ones.", "barriers_from_the_first_layer_into_the_second_eV": {"r²SCAN": {"electrons": -0.704, "holes": 0.063}, "HSE06": {"electrons": -0.623, "holes": 0.026}, "dielectric-dependent hybrid": {"electrons": -0.736, "holes": -0.208}, "that hybrid with spin–orbit coupling": {"electrons": -0.736, "holes": -0.208}}, "calculated_alignment": "straddling (type I)", "layers": [{"material": "β-Al₁.₅In₀.₅O₃", "is_an_ordered_model_of_an_alloy": true, "strains_along_the_cell_vectors_in_the_plane_percent": [0.0, 0.0], "principal_strains_in_the_plane_percent": [0.0, 0.0], "strain_along_the_growth_percent": 0.34, "mean_bonds_A": {"In–O": 2.137, "Al–O": 1.968, "Al–O in tetrahedra": 1.774}, "electronic_permittivity_r2scan": 3.22, "share_of_exact_exchange": 0.311, "orbitals_of_the_edges_r2scan": {"valence": {"O 2p": 0.969, "Al 3p": 0.02}, "conduction": {"O 2s": 0.283, "O 2p": 0.093, "In 5s": 0.32, "In 5p": 0.021, "Al 3s": 0.275, "Al 3p": 0.008}}, "gap_eV": {"r²SCAN": 3.692, "HSE06": 4.751, "dielectric-dependent hybrid": 6.109, "that hybrid with spin–orbit coupling": 6.111}, "structure_before_relaxing_A": {"symbols": ["O", "O", "O", "O", "O", "O", "O", "O", "O", "O", "O", "O", "In", "Al", "In", "Al", "Al", "Al", "Al", "Al"], "cell": [[14.841328, 0.0, 0.0], [0.0, 3.035, 0.0], [3.413725, 0.0, 4.654295]], "positions": [[3.308328, 0.0, 1.009982], [10.728992, 1.5175, 1.009982], [13.143528, 0.0, 1.023945], [5.722864, 1.5175, 1.023945], [8.265936, 0.0, 1.233388], [15.6866, 1.5175, 1.233388], [9.989117, 0.0, 3.420907], [2.568453, 1.5175, 3.420907], [5.111525, 0.0, 3.63035], [12.532189, 1.5175, 3.63035], [14.946725, 0.0, 3.644313], [7.526061, 1.5175, 3.644313], [5.066534, 0.0, 0.027926], [12.487198, 1.5175, 0.027926], [13.188519, 0.0, 4.626369], [5.767855, 1.5175, 4.626369], [14.819893, 0.0, 1.791904], [7.399229, 1.5175, 1.791904], [3.435161, 0.0, 2.862392], [10.855825, 1.5175, 2.862392]]}, "structure_after_relaxing_A": {"symbols": ["O", "O", "O", "O", "O", "O", "O", "O", "O", "O", "O", "O", "In", "Al", "In", "Al", "Al", "Al", "Al", "Al"], "cell": [[14.841328, 0.0, 0.0], [0.0, 3.035, 0.0], [3.441089, 0.0, 4.67021]], "positions": [[3.128133, -0.0, 1.096273], [11.003571, 1.5175, 1.046685], [13.329655, 0.0, 0.91455], [5.770814, 1.5175, 1.138775], [8.13535, -0.0, 1.386156], [15.643293, 1.5175, 1.258629], [10.147067, 0.0, 3.284053], [2.639124, 1.5175, 3.411581], [4.952761, -0.0, 3.75566], [12.511603, 1.5175, 3.531435], [15.154283, 0.0, 3.573937], [7.278845, 1.5175, 3.623524], [5.000464, -0.0, -0.029887], [12.659729, 1.5175, -0.028938], [13.281952, 0.0, 4.700096], [5.622688, 1.5175, 4.699148], [14.89309, 0.0, 1.77429], [7.336293, 1.5175, 1.852327], [3.389327, -0.0, 2.895919], [10.946124, 1.5175, 2.817883]]}}, {"material": "β-Al₀.₅In₀.₂₅Ga₁.₂₅O₃", "is_an_ordered_model_of_an_alloy": true, "strains_along_the_cell_vectors_in_the_plane_percent": [-0.11, -0.62], "principal_strains_in_the_plane_percent": [-0.62, -0.11], "strain_along_the_growth_percent": 0.26, "mean_bonds_A": {"In–O": 2.132, "Al–O": 1.954, "Ga–O": 1.995, "Ga–O in tetrahedra": 1.845}, "electronic_permittivity_r2scan": 3.59, "share_of_exact_exchange": 0.278, "orbitals_of_the_edges_r2scan": {"valence": {"O 2p": 0.983, "Ga 3d": 0.01}, "conduction": {"O 2s": 0.294, "O 2p": 0.065, "In 5s": 0.136, "Al 3s": 0.076, "Ga 4s": 0.414, "Ga 4p": 0.009}}, "gap_eV": {"r²SCAN": 3.05, "HSE06": 4.155, "dielectric-dependent hybrid": 5.166, "that hybrid with spin–orbit coupling": 5.167}, "structure_before_relaxing_A": {"symbols": ["O", "O", "O", "O", "O", "O", "O", "O", "O", "O", "O", "O", "In", "Al", "Ga", "Al", "Ga", "Ga", "Ga", "Ga"], "cell": [[14.841328, 0.0, 0.0], [0.0, 3.035, 0.0], [3.441464, 0.0, 4.701921]], "positions": [[3.314348, 0.0, 1.020317], [10.735012, 1.5175, 1.020317], [13.149631, 0.0, 1.034423], [5.728967, 1.5175, 1.034423], [8.273287, 0.0, 1.246009], [15.693951, 1.5175, 1.246009], [10.009506, 0.0, 3.455912], [2.588842, 1.5175, 3.455912], [5.133161, 0.0, 3.667498], [12.553825, 1.5175, 3.667498], [14.968445, 0.0, 3.681604], [7.547781, 1.5175, 3.681604], [5.0667, 0.0, 0.028212], [12.487364, 1.5175, 0.028212], [13.216092, 0.0, 4.673709], [5.795428, 1.5175, 4.673709], [14.830572, 0.0, 1.81024], [7.409908, 1.5175, 1.81024], [3.45222, 0.0, 2.891681], [10.872884, 1.5175, 2.891681]]}, "structure_after_relaxing_A": {"symbols": ["O", "O", "O", "O", "O", "O", "O", "O", "O", "O", "O", "O", "In", "Al", "Ga", "Al", "Ga", "Ga", "Ga", "Ga"], "cell": [[14.841328, 0.0, 0.0], [0.0, 3.035, 0.0], [3.462949, 0.0, 4.703727]], "positions": [[3.128443, 0.0, 1.049678], [10.858185, 1.5175, 0.965485], [13.144862, 0.0, 0.970334], [5.787458, 1.5175, 1.194497], [8.373604, 0.0, 1.256275], [15.65158, 1.5175, 1.227324], [10.190936, -0.0, 3.388066], [2.532291, 1.5175, 3.499017], [5.018262, 0.0, 3.77783], [12.669276, 1.5175, 3.665439], [15.047395, 0.0, 3.677077], [7.366372, 1.5175, 3.65969], [5.046378, -0.0, -0.004608], [12.511821, 1.5175, -0.018106], [13.325554, -0.0, 4.682196], [5.670419, 1.5175, 4.709027], [14.795687, -0.0, 1.806455], [7.483359, 1.5175, 1.805621], [3.388714, -0.0, 2.911842], [11.052174, 1.5175, 2.814135]]}}], "superlattice": {"thicknesses_A": {"β-Al₀.₅In₀.₂₅Ga₁.₂₅O₃": 14.1, "β-Al₁.₅In₀.₅O₃": 14.0}, "atoms_held": [1, 4, 7, 10, 13, 16, 19, 22, 25, 28, 31, 34, 37, 40, 43, 46, 49, 52, 55, 58, 61, 64, 67, 70, 73, 76, 79, 82, 85, 88, 91, 94, 97, 100, 103, 106, 109, 112, 115, 118], "structure_before_relaxing_A": {"symbols": ["O", "O", "O", "O", "O", "O", "O", "O", "O", "O", "O", "O", "O", "O", "O", "O", "O", "O", "O", "O", "O", "O", "O", "O", "O", "O", "O", "O", "O", "O", "O", "O", "O", "O", "O", "O", "In", "In", "In", "Al", "Al", "Al", "Ga", "Ga", "Ga", "Al", "Al", "Al", "Ga", "Ga", "Ga", "Ga", "Ga", "Ga", "Ga", "Ga", "Ga", "Ga", "Ga", "Ga", "O", "O", "O", "O", "O", "O", "O", "O", "O", "O", "O", "O", "O", "O", "O", "O", "O", "O", "O", "O", "O", "O", "O", "O", "O", "O", "O", "O", "O", "O", "O", "O", "O", "O", "O", "O", "In", "In", "In", "Al", "Al", "Al", "In", "In", "In", "Al", "Al", "Al", "Al", "Al", "Al", "Al", "Al", "Al", "Al", "Al", "Al", "Al", "Al", "Al"], "cell": [[14.841328, 0.0, 0.0], [0.0, 3.035, 0.0], [5.870786, 0.0, 28.121811]], "positions": [[3.128443, 0.0, 1.049678], [6.591392, 0.0, 5.753405], [10.054341, 0.0, 10.457132], [10.858185, 1.5175, 0.965485], [14.321134, 1.5175, 5.669212], [2.942755, 1.5175, 10.372939], [13.144862, 0.0, 0.970334], [1.766483, 0.0, 5.674061], [5.229432, 0.0, 10.377788], [5.787458, 1.5175, 1.194497], [9.250407, 1.5175, 5.898224], [12.713356, 1.5175, 10.601951], [8.373604, 0.0, 1.256275], [11.836553, 0.0, 5.960002], [15.299502, 0.0, 10.663729], [0.810252, 1.5175, 1.227324], [4.273201, 1.5175, 5.931051], [7.73615, 1.5175, 10.634778], [10.190936, 0.0, 3.388066], [13.653885, 0.0, 8.091793], [17.116834, 0.0, 12.79552], [2.532291, 1.5175, 3.499017], [5.99524, 1.5175, 8.202744], [9.458189, 1.5175, 12.906471], [5.018262, 0.0, 3.77783], [8.481211, 0.0, 8.481557], [11.94416, 0.0, 13.185284], [12.669276, 1.5175, 3.665439], [16.132225, 1.5175, 8.369166], [4.753846, 1.5175, 13.072893], [15.047395, 0.0, 3.677077], [3.669016, 0.0, 8.380804], [7.131965, 0.0, 13.084531], [7.366372, 1.5175, 3.65969], [10.829321, 1.5175, 8.363417], [14.29227, 1.5175, 13.067144], [10.917164, 0.0, 28.117203], [8.509327, 0.0, 4.699119], [11.972276, 0.0, 9.402846], [18.382607, 1.5175, 28.103705], [1.133442, 1.5175, 4.685621], [4.596391, 1.5175, 9.389348], [13.325554, 0.0, 4.682196], [16.788503, 0.0, 9.385923], [5.410124, 0.0, 14.08965], [5.670419, 1.5175, 4.709027], [9.133368, 1.5175, 9.412754], [12.596317, 1.5175, 14.116481], [14.795687, 0.0, 1.806455], [3.417308, 0.0, 6.510182], [6.880257, 0.0, 11.213909], [7.483359, 1.5175, 1.805621], [10.946308, 1.5175, 6.509348], [14.409257, 1.5175, 11.213075], [3.388714, 0.0, 2.911842], [6.851663, 0.0, 7.615569], [10.314612, 0.0, 12.319296], [11.052174, 1.5175, 2.814135], [14.515123, 1.5175, 7.517862], [3.136744, 1.5175, 12.221589], [13.51698, 0.0, 15.207454], [16.958069, 0.0, 19.877664], [5.55783, 0.0, 24.547874], [6.55109, 1.5175, 15.157866], [9.992179, 1.5175, 19.828076], [13.433268, 1.5175, 24.498286], [8.877174, 0.0, 15.025731], [12.318263, 0.0, 19.695941], [15.759352, 0.0, 24.366151], [16.159661, 1.5175, 15.249956], [4.759422, 1.5175, 19.920166], [8.200511, 1.5175, 24.590376], [3.682869, 0.0, 15.497337], [7.123958, 0.0, 20.167547], [10.565047, 0.0, 24.837757], [11.190812, 1.5175, 15.36981], [14.631901, 1.5175, 20.04002], [18.07299, 1.5175, 24.71023], [5.694586, 0.0, 17.395234], [9.135675, 0.0, 22.065444], [12.576764, 0.0, 26.735654], [13.027971, 1.5175, 17.522762], [16.46906, 1.5175, 22.192972], [19.910149, 1.5175, 26.863182], [15.341608, 0.0, 17.866841], [18.782697, 0.0, 22.537051], [7.382458, 0.0, 27.207261], [8.059122, 1.5175, 17.642616], [11.500211, 1.5175, 22.312826], [14.9413, 1.5175, 26.983036], [10.701802, 0.0, 17.685118], [14.142891, 0.0, 22.355328], [17.58398, 0.0, 27.025538], [17.667692, 1.5175, 17.734705], [6.267453, 1.5175, 22.404915], [9.708542, 1.5175, 27.075125], [15.389311, 0.0, 14.081294], [3.989072, 0.0, 18.751504], [7.430161, 0.0, 23.421714], [8.207248, 1.5175, 14.082243], [11.648337, 1.5175, 18.752453], [15.089426, 1.5175, 23.422663], [8.829471, 0.0, 18.811277], [12.27056, 0.0, 23.481487], [9.840863, 0.0, 0.029886], [16.011535, 1.5175, 18.810329], [19.452624, 1.5175, 23.480539], [2.181599, 1.5175, 0.028938], [10.440609, 0.0, 15.885471], [13.881698, 0.0, 20.555681], [17.322787, 0.0, 25.225891], [17.72514, 1.5175, 15.963508], [6.324901, 1.5175, 20.633718], [9.76599, 1.5175, 25.303928], [13.778174, 0.0, 17.0071], [17.219263, 0.0, 21.67731], [5.819024, 0.0, 26.34752], [6.493643, 1.5175, 16.929064], [9.934732, 1.5175, 21.599274], [13.375821, 1.5175, 26.269484]]}, "structure_after_relaxing_A": {"symbols": ["O", "O", "O", "O", "O", "O", "O", "O", "O", "O", "O", "O", "O", "O", "O", "O", "O", "O", "O", "O", "O", "O", "O", "O", "O", "O", "O", "O", "O", "O", "O", "O", "O", "O", "O", "O", "In", "In", "In", "Al", "Al", "Al", "Ga", "Ga", "Ga", "Al", "Al", "Al", "Ga", "Ga", "Ga", "Ga", "Ga", "Ga", "Ga", "Ga", "Ga", "Ga", "Ga", "Ga", "O", "O", "O", "O", "O", "O", "O", "O", "O", "O", "O", "O", "O", "O", "O", "O", "O", "O", "O", "O", "O", "O", "O", "O", "O", "O", "O", "O", "O", "O", "O", "O", "O", "O", "O", "O", "In", "In", "In", "Al", "Al", "Al", "In", "In", "In", "Al", "Al", "Al", "Al", "Al", "Al", "Al", "Al", "Al", "Al", "Al", "Al", "Al", "Al", "Al"], "cell": [[14.841328, 0.0, 0.0], [0.0, 3.035, 0.0], [5.870786, 0.0, 28.121811]], "positions": [[3.104351, 0.0, 1.03385], [6.591392, 0.0, 5.753405], [10.058858, 0.0, 10.45907], [11.010578, 1.5175, 0.998609], [14.321134, 1.5175, 5.669212], [2.946697, 1.5175, 10.374315], [13.236076, 0.0, 0.900608], [1.766483, 0.0, 5.674061], [5.23877, -0.0, 10.391541], [5.67666, 1.5175, 1.164897], [9.250407, 1.5175, 5.898224], [12.716539, 1.5175, 10.61254], [8.205256, -0.0, 1.350582], [11.836553, 0.0, 5.960002], [15.291009, -0.0, 10.661216], [0.835565, 1.5175, 1.248268], [4.273201, 1.5175, 5.931051], [7.734204, 1.5175, 10.642392], [10.181951, 0.0, 3.36123], [13.653885, 0.0, 8.091793], [17.100024, 0.0, 12.777139], [2.537805, 1.5175, 3.499602], [5.99524, 1.5175, 8.202744], [9.451189, 1.5175, 12.894164], [5.02129, 0.0, 3.768298], [8.481211, 0.0, 8.481557], [11.944111, -0.0, 13.218106], [12.69043, 1.5175, 3.679049], [16.132225, 1.5175, 8.369166], [4.730082, 1.5175, 13.121062], [15.052735, -0.0, 3.684472], [3.669016, 0.0, 8.380804], [7.126065, -0.0, 13.126513], [7.332261, 1.5175, 3.709233], [10.829321, 1.5175, 8.363417], [14.29273, 1.5175, 13.091214], [10.86024, 0.0, 28.061642], [8.509327, 0.0, 4.699119], [11.974139, -0.0, 9.414928], [18.497652, 1.5175, 28.041138], [1.133442, 1.5175, 4.685621], [4.604326, 1.5175, 9.403322], [13.340175, -0.0, 4.701839], [16.788503, 0.0, 9.385923], [5.399861, -0.0, 14.12724], [5.664331, 1.5175, 4.728525], [9.133368, 1.5175, 9.412754], [12.599223, 1.5175, 14.151246], [14.830197, 0.0, 1.81635], [3.417308, 0.0, 6.510182], [6.890531, -0.0, 11.249402], [7.32384, 1.5175, 1.875641], [10.946308, 1.5175, 6.509348], [14.412253, 1.5175, 11.234988], [3.389622, 0.0, 2.894698], [6.851663, 0.0, 7.615569], [10.317182, -0.0, 12.330474], [11.081599, 1.5175, 2.845658], [14.515123, 1.5175, 7.517862], [3.129546, 1.5175, 12.228938], [13.538731, -0.0, 15.219625], [16.958069, 0.0, 19.877664], [5.552672, 0.0, 24.542986], [6.402359, 1.5175, 15.131296], [9.992179, 1.5175, 19.828076], [13.427819, 1.5175, 24.4963], [8.801165, -0.0, 15.080744], [12.318263, 0.0, 19.695941], [15.750616, 0.0, 24.353206], [16.258777, 1.5175, 15.271955], [4.759422, 1.5175, 19.920166], [8.199509, 1.5175, 24.576499], [3.841961, 0.0, 15.410082], [7.123958, 0.0, 20.167547], [10.571319, 0.0, 24.833967], [11.169095, 1.5175, 15.351537], [14.631901, 1.5175, 20.04002], [18.069987, 1.5175, 24.699481], [5.696371, -0.0, 17.425196], [9.135675, 0.0, 22.065444], [12.58894, -0.0, 26.748438], [13.026096, 1.5175, 17.523913], [16.46906, 1.5175, 22.192972], [19.909993, 1.5175, 26.864256], [15.343086, -0.0, 17.871087], [18.782697, 0.0, 22.537051], [7.379583, 0.0, 27.173483], [8.037765, 1.5175, 17.622713], [11.500211, 1.5175, 22.312826], [14.962119, 1.5175, 26.941489], [10.69761, 0.0, 17.678408], [14.142891, 0.0, 22.355328], [17.585717, 0.0, 26.989111], [17.708302, 1.5175, 17.686802], [6.267453, 1.5175, 22.404915], [9.705574, 1.5175, 27.047933], [15.443457, -0.0, 14.130365], [3.989072, 0.0, 18.751504], [7.428865, 0.0, 23.408214], [8.09526, 1.5175, 14.147004], [11.648337, 1.5175, 18.752453], [15.082518, 1.5175, 23.409865], [8.817043, 0.0, 18.791126], [12.27056, 0.0, 23.481487], [9.847655, 0.0, -0.001656], [16.01823, 1.5175, 18.793672], [19.452624, 1.5175, 23.480539], [2.176332, 1.5175, -0.007769], [10.409164, -0.0, 15.877293], [13.881698, 0.0, 20.555681], [17.313948, 0.0, 25.195444], [17.86623, 1.5175, 15.899972], [6.324901, 1.5175, 20.633718], [9.765193, 1.5175, 25.280628], [13.778502, -0.0, 17.019175], [17.219263, 0.0, 21.67731], [5.813964, 0.0, 26.333856], [6.457679, 1.5175, 16.911779], [9.934732, 1.5175, 21.599274], [13.384253, 1.5175, 26.263835]]}}, "run_times": ["r²SCAN relaxation of a strained layer in the DFT code, 2 runs (20 atoms): 36 to 55 s each on 16 vCPUs (AMD EPYC, Intel Xeon).", "r²SCAN bands and permittivity of a strained layer in the DFT code, 2 runs (20 atoms): 61 to 87 s each on 16 vCPUs (Intel Xeon).", "r²SCAN, HSE06, dielectric-dependent hybrid and spin–orbit levels of a strained layer in the DFT code, 2 runs (20 atoms): 45 to 102 s each on 16 vCPUs (AMD EPYC).", "r²SCAN relaxation of the superlattice (120 atoms): 95 s on 16 vCPUs (Intel Xeon)."]}